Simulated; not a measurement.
{"series": "the passivants of one O vacancy (at O189, a vacancy of O) in a stack of Al₂O₃ on As-terminated GaAs(001), by the passivant", "what_changes": "the passivant", "about": "These values are gathered from the members' own records, and the series may have further members that aren't given here. A pair of members is compared in the methods that have both. The methods disagree on it if two put it in opposite orders, each by more than any stated margin, and it's otherwise too close to tell if one is within that margin. Signs are counted likewise. A percentage is null where the mean size is within the margin. Agreement between methods doesn't show that they're right.", "quantities": [{"quantity": "the binding energy against the free atoms or radicals, in eV, with the Fermi level at mid-gap in GaAs", "methods_and_checks": ["Plane-wave PAW DFT, with waves that fade out about a cutoff of 510 eV and end at 561, the one k-point (¼, ¼, ¼) and 0.01 eV of Gaussian smearing. The meta-GGA r²SCAN and the screened hybrid HSE06 each relaxed all the atoms, at a fixed lattice. The learned potential PET-MAD proposed the forms. Each defect is in its lowest held charge, and a group such as OH is whole unless a note says otherwise. A layer's band edges are calculated apart, in the same functional on a k-mesh, and lined up by the potential at its inner atoms. They are the bulk material's, and lack a thin layer's confinement, though a monolayer's are those of the lone sheet. A crystal's have r²SCAN's shift from spin–orbit coupling, which nothing else has, and a glass's lie in the tails of its bands. Against 10 measured activation energies of H₂'s reaction with dangling bonds and of the H's loss, with zero-point terms, HSE06 was 0.35 eV off on average (16% of their size). That missed our marks, but beat predicting no change between like cases. The others' mean misses were: HISS 0.36 eV (17%), r²SCAN 0.39 eV (18%). At the Si and Ge of a channel, its barriers counted from H₂ in the gas were on average 0.33 eV too low (21%), and its energies to free an H atom 0.48 eV too high (18%). Some of the measured barriers count from H₂ dissolved in the oxide, which could move that first error by 0.1 eV (6%) either way. Those are all in Si, SiGe, SiC or SiO₂, and no other material's, passivant's or step's energy was checked. r²SCAN's anharmonic X–H stretches were on average 2.6% from 12 measured ones, some of them on free surfaces. That failed our check, as it did no better between like cases than predicting no change. Against 10 measured levels of dangling bonds at Si and SiC under SiO₂, HSE06 was 0.58 eV off on average (28% of the gap). That failed our check, as it did no better between like cases than predicting no change. On Si its +1/0 levels were on average 0.31 eV too low (28%), and its 0/−1 levels 0.13 eV too high (12%). On SiC those of a C adatom over a second-layer C, which may not be the measured centre, were 2.01 eV too high (62%). Against 46 measured levels of main-group defects in bulk crystals, placed in the middle of such stacks' channels, HSE06 gave a value for 43, and was 0.13 eV off on average (7% of the gap). That missed our marks, but beat predicting no change between like cases. Against 24 measured levels of transition metals placed likewise, HSE06 was 0.18 eV off on average (13% of the gap). That passed our check. Against 9 measured levels in insulators, which are less surely assigned, HSE06 gave a value for 7, and was 0.54 eV off on average (8% of the insulator's calculated gap), mostly too low. That missed our marks, but beat predicting no change between like cases. Against 36 measured valence offsets at insulators, HSE06 was 0.73 eV off on average (36% of their size), mostly too low. That missed our marks, but beat predicting no change between like cases. HSE06's isotropic hyperfine couplings were a median of 22% from 9 measured ones. That missed our marks, but beat predicting no change between like cases. For Al₂O₃ on As-terminated GaAs(001), the HSE06 barrier for holes from GaAs into amorphous Al₂O₃, as a mean over its interfaces, is 1.01 eV (36%) over the median of 3 laboratories' measurements, which span 0.7 eV. For Al₂O₃ on As-terminated GaAs(001), the HSE06 barrier for electrons from the valence edge of GaAs into amorphous Al₂O₃, as a mean over its interfaces, is 1.87 eV (54%) under the median of 2 laboratories' measurements. On Al₂O₃ on As-terminated GaAs(001): Its faces' As was allowed to bond to the film's metal but not to O, which sets a large dipole. Eight As atoms there are threefold. In HSE06 the film's bands, and probably its defects' levels with them, lie 1.0 eV lower against the channel than on a cation-terminated (001) face, and the barrier for electrons is 0.4 eV in place of 1.4. Measured barriers are nearer the latter."], "members": [{"member": "2 F", "HSE06": 11.26, "HISS": 11.68, "r²SCAN": 11.92}, {"member": "2 H", "note": "In HSE06's charge +2 the passivant has left the vacancy's neighbours, and bonds only to O188 and O172. That charge's energies and levels are those of the open vacancy with the passivant beside it. In HSE06's charge +1 the passivant has left the vacancy's neighbours, and bonds only to O188 and O172. That charge's energies and levels are those of the open vacancy with the passivant beside it.", "HSE06": 4.81, "HISS": 4.98, "r²SCAN": 5.08}, {"member": "F", "note": "At mid-gap HSE06 has the charge 0 when bare, and −1 with the passivant. With the passivant: In HSE06 these atoms have left their sites in the clean stack, by up to 1.6 Å: in charge −1, F243. The energies and levels of such a charge include that rearrangement.", "HSE06": 5.33, "HISS": 5.62, "r²SCAN": 5.68}, {"member": "H", "note": "At mid-gap HSE06 has the charge 0 when bare, and +1 with the passivant. With the passivant: In HSE06 these atoms have left their sites in the clean stack, by up to 1.8 Å: in charge +1, Al119 and Al128; in charge −1, As100. The energies and levels of such a charge include that rearrangement.", "HSE06": 2.42, "HISS": 2.52, "r²SCAN": 2.65}, {"member": "N", "note": "At mid-gap HSE06 has the charge 0 when bare, and −1 with the passivant.", "HSE06": 8.5, "HISS": 8.71, "r²SCAN": 8.7}], "agreement": {"margin": 0.05, "all methods": {"on_each_member's_sign": {"agree": 5, "disagree": 0}, "on_each_pair's_order": {"agree": 10, "disagree": 0}}, "HISS against HSE06": {"on_each_member's_sign": {"agree": 5, "disagree": 0}, "on_each_pair's_order": {"agree": 10, "disagree": 0}, "mean_difference": 0.238, "mean_absolute_difference_as_percent_of_the_mean_size": 3.7, "mean_absolute_difference_in_changes_between_members_as_percent_of_their_mean_size": 3.6}, "r²SCAN against HSE06": {"on_each_member's_sign": {"agree": 5, "disagree": 0}, "on_each_pair's_order": {"agree": 10, "disagree": 0}, "mean_difference": 0.342, "mean_absolute_difference_as_percent_of_the_mean_size": 5.3, "mean_absolute_difference_in_changes_between_members_as_percent_of_their_mean_size": 4.9}}}, {"quantity": "the energy that passivation takes up, in eV, with atoms exchanged with their elements and the Fermi level at mid-gap in GaAs", "methods_and_checks": ["Plane-wave PAW DFT, with waves that fade out about a cutoff of 510 eV and end at 561, the one k-point (¼, ¼, ¼) and 0.01 eV of Gaussian smearing. The meta-GGA r²SCAN and the screened hybrid HSE06 each relaxed all the atoms, at a fixed lattice. The learned potential PET-MAD proposed the forms. Each defect is in its lowest held charge, and a group such as OH is whole unless a note says otherwise. A layer's band edges are calculated apart, in the same functional on a k-mesh, and lined up by the potential at its inner atoms. They are the bulk material's, and lack a thin layer's confinement, though a monolayer's are those of the lone sheet. A crystal's have r²SCAN's shift from spin–orbit coupling, which nothing else has, and a glass's lie in the tails of its bands. Against 10 measured activation energies of H₂'s reaction with dangling bonds and of the H's loss, with zero-point terms, HSE06 was 0.35 eV off on average (16% of their size). That missed our marks, but beat predicting no change between like cases. The others' mean misses were: HISS 0.36 eV (17%), r²SCAN 0.39 eV (18%). At the Si and Ge of a channel, its barriers counted from H₂ in the gas were on average 0.33 eV too low (21%), and its energies to free an H atom 0.48 eV too high (18%). Some of the measured barriers count from H₂ dissolved in the oxide, which could move that first error by 0.1 eV (6%) either way. Those are all in Si, SiGe, SiC or SiO₂, and no other material's, passivant's or step's energy was checked. r²SCAN's anharmonic X–H stretches were on average 2.6% from 12 measured ones, some of them on free surfaces. That failed our check, as it did no better between like cases than predicting no change. Against 10 measured levels of dangling bonds at Si and SiC under SiO₂, HSE06 was 0.58 eV off on average (28% of the gap). That failed our check, as it did no better between like cases than predicting no change. On Si its +1/0 levels were on average 0.31 eV too low (28%), and its 0/−1 levels 0.13 eV too high (12%). On SiC those of a C adatom over a second-layer C, which may not be the measured centre, were 2.01 eV too high (62%). Against 46 measured levels of main-group defects in bulk crystals, placed in the middle of such stacks' channels, HSE06 gave a value for 43, and was 0.13 eV off on average (7% of the gap). That missed our marks, but beat predicting no change between like cases. Against 24 measured levels of transition metals placed likewise, HSE06 was 0.18 eV off on average (13% of the gap). That passed our check. Against 9 measured levels in insulators, which are less surely assigned, HSE06 gave a value for 7, and was 0.54 eV off on average (8% of the insulator's calculated gap), mostly too low. That missed our marks, but beat predicting no change between like cases. Against 36 measured valence offsets at insulators, HSE06 was 0.73 eV off on average (36% of their size), mostly too low. That missed our marks, but beat predicting no change between like cases. HSE06's isotropic hyperfine couplings were a median of 22% from 9 measured ones. That missed our marks, but beat predicting no change between like cases. For Al₂O₃ on As-terminated GaAs(001), the HSE06 barrier for holes from GaAs into amorphous Al₂O₃, as a mean over its interfaces, is 1.01 eV (36%) over the median of 3 laboratories' measurements, which span 0.7 eV. For Al₂O₃ on As-terminated GaAs(001), the HSE06 barrier for electrons from the valence edge of GaAs into amorphous Al₂O₃, as a mean over its interfaces, is 1.87 eV (54%) under the median of 2 laboratories' measurements. On Al₂O₃ on As-terminated GaAs(001): Its faces' As was allowed to bond to the film's metal but not to O, which sets a large dipole. Eight As atoms there are threefold. In HSE06 the film's bands, and probably its defects' levels with them, lie 1.0 eV lower against the channel than on a cation-terminated (001) face, and the barrier for electrons is 0.4 eV in place of 1.4. Measured barriers are nearer the latter."], "members": [{"member": "2 F", "HSE06": -9.71, "HISS": -10.39, "r²SCAN": -10.21}, {"member": "2 H", "note": "In HSE06's charge +2 the passivant has left the vacancy's neighbours, and bonds only to O188 and O172. That charge's energies and levels are those of the open vacancy with the passivant beside it. In HSE06's charge +1 the passivant has left the vacancy's neighbours, and bonds only to O188 and O172. That charge's energies and levels are those of the open vacancy with the passivant beside it.", "HSE06": -0.28, "HISS": -0.46, "r²SCAN": -0.41}, {"member": "F", "note": "At mid-gap HSE06 has the charge 0 when bare, and −1 with the passivant. With the passivant: In HSE06 these atoms have left their sites in the clean stack, by up to 1.6 Å: in charge −1, F243. The energies and levels of such a charge include that rearrangement.", "HSE06": -4.56, "HISS": -4.97, "r²SCAN": -4.83}, {"member": "H", "note": "At mid-gap HSE06 has the charge 0 when bare, and +1 with the passivant. With the passivant: In HSE06 these atoms have left their sites in the clean stack, by up to 1.8 Å: in charge +1, Al119 and Al128; in charge −1, As100. The energies and levels of such a charge include that rearrangement.", "HSE06": -0.15, "HISS": -0.25, "r²SCAN": -0.32}, {"member": "N", "note": "At mid-gap HSE06 has the charge 0 when bare, and −1 with the passivant.", "HSE06": -3.6, "HISS": -4.02, "r²SCAN": -3.91}], "agreement": {"margin": 0.05, "all methods": {"on_each_member's_sign": {"agree": 5, "disagree": 0}, "on_each_pair's_order": {"agree": 10, "disagree": 0}}, "HISS against HSE06": {"on_each_member's_sign": {"agree": 5, "disagree": 0}, "on_each_pair's_order": {"agree": 10, "disagree": 0}, "mean_difference": -0.358, "mean_absolute_difference_as_percent_of_the_mean_size": 9.8, "mean_absolute_difference_in_changes_between_members_as_percent_of_their_mean_size": 6.0}, "r²SCAN against HSE06": {"on_each_member's_sign": {"agree": 5, "disagree": 0}, "on_each_pair's_order": {"agree": 10, "disagree": 0}, "mean_difference": -0.276, "mean_absolute_difference_as_percent_of_the_mean_size": 7.5, "mean_absolute_difference_in_changes_between_members_as_percent_of_their_mean_size": 3.8}}}, {"quantity": "the level +1/0 with the passivant, in eV over the valence edge of GaAs"}, {"quantity": "the level +1/−1 with the passivant, in eV over the valence edge of GaAs"}]}